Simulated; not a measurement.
{"formula": "YRu2GeSi", "space_group": "I4mm", "property": "relaxed structure and formation energy", "method": {"name": "r²SCAN", "program": "dft", "known_error": "On alloys and other crystals with few anions or none in our tests, it missed measured formation enthalpies by 0.05 eV per atom and volumes by 1.5% on average. Its competing phases and elements may have used one too. Put on one zero, their energies agreed within 0.13 meV per atom in nine of ten, but about one magnetic run in fifty ended in another state."}, "notes": ["A learned potential took the relaxation's first steps, and DFT finished it. No distortion of lower symmetry was looked for, except any that an order of spins or orbitals brings, so the crystal may be unstable against one.", "The hull is built from a list of measured and predicted phases of these elements, in the same method. Most of those were relaxed by a learned potential and then loosely by DFT, which in a few left the potential's cell as it was.", "In our tests the cohesive energies of 22 transition metals missed by 0.4 eV per atom on average, and a compound carries its elements' errors in proportion.", "The states at the Fermi level are averaged over about 0.1 eV.", "Our list of phases has no other structure of this formula, so none was compared."], "values": {"formation_energy_eV_per_atom": -0.844, "energy_above_hull_meV_per_atom": 0, "cohesive_energy_eV_per_atom": 5.9, "band_gap_eV": 0.0, "states_at_fermi_level_per_eV_per_atom": 0.42, "unenhanced_sommerfeld_coefficient_mJ_per_K2_per_mol_of_atoms": 1.0, "density_g_per_cm3": 7.62, "volume_Å3_per_atom": 17.07, "magnetic_order": "none", "dimensions_of_bonding": 3, "is_polar": true, "nearest_neighbours_Å": {"Ru–Si": 2.35, "Ru–Ge": 2.44, "Y–Ru": 3.17}, "neighbours": {"Y": "8 Ru (4 at 3.17 and 4 at 3.24 Å), 4 Ge at 3.21 Å and 4 Si at 3.25 Å [1 more Si at 3.52 Å]", "Ru": "2 Si at 2.35 Å, 2 Ge at 2.44 Å, 4 Ru at 2.97 Å and 4 Y (2 at 3.17 and 2 at 3.24 Å)", "Ge": "4 Ru at 2.44 Å, 1 Si at 2.55 Å and 4 Y at 3.21 Å [1 more Y at 3.61 Å]", "Si": "4 Ru at 2.35 Å, 1 Ge at 2.55 Å and 4 Y at 3.25 Å [1 more Y at 3.52 Å]"}, "lowest_mixture_of_other_formulas": [{"formula": "YRu2Ge2", "space_group": "I4/mmm", "share_of_atoms": 0.5, "formation_energy_eV_per_atom": -0.705, "structure_is_from": "the Materials Project"}, {"formula": "YRu2Si2", "space_group": "I4/mmm", "share_of_atoms": 0.5, "formation_energy_eV_per_atom": -0.97, "structure_is_from": "the Materials Project"}], "energy_above_that_mixture_meV_per_atom": -6}, "structure": {"cell": {"a": 4.199, "c": 9.679}, "sites": [["Y", "2a", 0, 0, 0], ["Ru", "4b", 0, 0.5, 0.2453], ["Ge", "2a", 0, 0, 0.3728], ["Si", "2a", 0, 0, 0.6365]], "relaxed_in": "r²SCAN", "before_relaxation": {"source": "a calculated one from the Open Quantum Materials Database", "space_group": "I4mm", "cell": {"a": 4.223, "c": 9.727}, "sites": [["Y", "2a", 0, 0, 0], ["Ru", "4b", 0, 0.5, 0.245], ["Ge", "2a", 0, 0, 0.3734], ["Si", "2a", 0, 0, 0.6351]]}}, "notes_on_the_results": {"notes": ["The formation energy is relative to hcp Y (ferromagnetic in r²SCAN, unlike the real metal; the moments lower that metal by about 40 meV per Y atom), hcp Ru, diamond Ge and diamond Si.", "The relaxed crystal is itself among the listed phases, one from OQMD.", "No lower state came from starting with parallel or opposed spins."]}, "run_times": {"relaxation_and_ground_state": ["The learned potential PET-MAD, first guess at the structure, which DFT may not use (5 atoms): 12 s on 4 vCPUs (AMD EPYC).", "r²SCAN single point, 13 runs: from 6 s (5 atoms, 392 k-points, light settings) to 30 s (10 atoms, 216 k-points, spin-polarised, light settings) on 4 vCPUs (AMD EPYC), summing to 3.2 min.", "r²SCAN relaxation (5 atoms, 512 k-points, 5 steps): 19 s on 4 vCPUs (AMD EPYC).", "r²SCAN single point with band energies (5 atoms, 512 k-points, bands at 284 k-points): 19 s on 4 vCPUs (AMD EPYC).", "Together these used 16 vCPU-minutes."]}}